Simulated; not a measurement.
{"formula": "LiGdCu2F8", "space_group": "I222", "property": "band gap", "method": {"name": "HSE06, without phonons or spin–orbit coupling", "program": "dft", "known_error": "In our tests on 44 magnetic insulators of 3d metals, HSE06 missed the measured gap, mostly an edge of absorption, by 0.7 eV on average, and was usually too wide."}, "notes": ["The least direct gap is taken within one spin.", "Excitations within a partly filled d shell can absorb light far below this gap.", "HSE06 with spin–orbit coupling isn't set up here for magnets.", "Coordinates of k are in the reciprocal axes of the conventional cell.", "The remaining notes are on the crystal's structure and ground state.", "r²SCAN can choose the wrong magnetic order, or give one to a crystal that really has none."], "values": {"band_gap_eV": 5.18, "gap_type": "indirect", "valence_top_at": "zone-boundary point k = (0, 0, 1)", "conduction_bottom_at": "zone-boundary point k = (0.5, 0.5, 0)", "least_direct_gap_eV": 5.32, "least_direct_gap_at": "Γ", "band_gap_with_spin_orbit_eV": null}, "structure": {"cell": {"a": 4.933, "b": 5.498, "c": 10.481}, "sites": [["Li", "2a", 0, 0, 0], ["Gd", "2c", 0, 0, 0.5], ["Cu", "4j", 0, 0.5, 0.2808], ["F", "8k", 0.2132, 0.3341, 0.5933], ["F", "8k", 0.2209, 0.3494, 0.8448]], "relaxed_in": "r²SCAN", "starting_structure": "a calculated one, made by putting other elements into a structure from the Materials Project or the Crystallography Open Database and relaxing it with the learned potential PET-OMat"}, "ground_state": {"method": "r²SCAN", "program": "dft", "energy_above_hull_meV_per_atom": 19, "band_gap_eV": 1.82, "magnetic_order": "ferrimagnetic"}, "notes_on_the_results": {"notes": ["Both edges belong to the majority spin.", "The remaining notes are on the crystal's structure and ground state.", "The crystal's relaxation began in space group I422 with 12 atoms in the primitive cell, and didn't keep that symmetry."]}, "run_times": {"this_property": ["HSE06 single point with band energies (12 atoms, 48 k-points, bands at 4 k-points, spin-polarised): 54 s on 16 vCPUs (Intel Xeon)."]}}